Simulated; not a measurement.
{"formula": "FeInGaF6", "space_group": "C2", "property": "magnetic ordering temperature, exchange couplings and magnons", "method": {"name": "r²SCAN+U (U = 2.5 eV on Fe) fit to collinear orders' energies, with a classical Monte Carlo", "program": "The DFT code and UppASD 6.0.2", "known_error": "On oxides and fluorides with a U it was mostly too low, and came within a quarter of the measured ordering temperature for 7 of 9 in our first test but only 1 of 11 in a second, where it gave 0.1 to 2 times the measured one, and it was far too high for a ferromagnetic iodide."}, "notes": ["These values belong to the calculated collinear order, which may well not be the real one, and another order would have others.", "The couplings are from the energies of collinear orders, with the relaxed crystal held. 20 runs were made, in cells of up to 36 atoms. The k-meshes have 18 to 45 points.", "The model leaves out anisotropy, which can hold a collinear order against a small gain.", "The Curie–Weiss temperature is much rougher than an ordering temperature, and can have the wrong sign where couplings compete.", "A coupling's neighbours are the number of such pairs that an atom of its first site has, on average.", "With the same couplings, quantum spins S would have mean-field and Curie–Weiss temperatures (S + 1)/S times as large as these classical ones.", "With a U the couplings and magnons may still be too strong. Classical spins order too low, which can hide that in the temperature.", "The remaining notes are on the crystal's structure and ground state.", "The crystal's structure is within 0.1 Å of space group P312.", "In our tests on five chlorides and bromides, the gap in r²SCAN with a U was up to 1.5 eV too narrow. We have tested no fluoride, whose gap may be several eV too narrow.", "r²SCAN+U can choose the wrong magnetic order, or give one to a crystal that really has none.", "With a U, an order of the d orbitals can distort a crystal far more than it really does."], "caution": "Some of these results are doubtful; see the notes after them.", "values": {"curie_temperature_K": null, "mean_field_temperature_K": null, "curie_weiss_temperature_K": -0.27, "model_keeps_the_order": false, "magnon_bandwidth_meV": null, "mean_spins_with_what_they_induce_μB": {"Fe": 4.0}, "chief_couplings": [{"pair": "Fe–Fe", "distance_Å": 5.36, "neighbours": 2, "J_meV": 0.0}, {"pair": "Fe–Fe", "distance_Å": 5.37, "neighbours": 4, "J_meV": -0.01}, {"pair": "Fe–Fe", "distance_Å": 5.87, "neighbours": 2, "J_meV": -0.02}, {"pair": "Fe–Fe", "distance_Å": 7.95, "neighbours": 12, "J_meV": 0.0}]}, "structure": {"cell": {"a": 5.357, "b": 9.316, "c": 5.87, "beta": 90.08}, "sites": [["Fe", "2a", 0, 0, 0], ["In", "2b", 0, 0.6645, 0.5], ["Ga", "2a", 0, 0.3333, 0], ["F", "4c", 0.121, 0.1781, 0.8196], ["F", "4c", 0.1656, 0.47, 0.8154], ["F", "4c", 0.2027, 0.8473, 0.8228]], "relaxed_in": "r²SCAN+U (U = 2.5 eV on Fe)", "starting_structure": "a calculated one from the Alexandria database"}, "ground_state": {"method": "r²SCAN+U", "program": "dft", "energy_above_hull_meV_per_atom": 37, "magnetic_order": "ferromagnetic", "kind_of_order_is_decided_in_this_method": false}, "notes_on_the_results": {"notes": ["They are fitted to E = −Σ J e·e over pairs of unit vectors, so a positive J favours parallel spins. There are 7 couplings, out to 8.0 Å, which take in those of longer bonds. The fit misses the energies by 0.00 meV per spin, where those energies span 0.06 meV per spin. One of the orders lies 0.06 meV per spin below the calculated order.", "All of one atom's couplings add up to: Fe −0.07 meV.", "Cooled in UppASD, the model ends in a spiral with a period of about 7.0 Å, 0.06 meV per spin below this order. In that state the Fe–Fe pairs at 5.37 Å that are parallel in this order have a mean cosine of −0.55, and the Fe–Fe pairs at 5.87 Å that are parallel in this order have a mean cosine of −0.94.", "In a classical Monte Carlo (UppASD) the cooled state orders at 0.13 K, against 0.23 K in mean field. Since that state isn't the collinear order that was calculated, neither of its temperatures is given as a value.", "The remaining notes are on the crystal's structure and ground state.", "The crystal's relaxation began in space group P312 with 9 atoms in the primitive cell, and didn't keep that symmetry.", "The magnetic order is undecided, since the lowest states are too close to rank with confidence.", "The gap depends on the order: in r²SCAN+U and on the same k-points, another state, with opposed spins and no net moment, has a gap that is 0.06 eV wider."]}, "run_times": {"this_property": ["r²SCAN+U single point, 6 runs (18 atoms, spin-polarised): from 25 s (30 k-points) to 39 s (36 k-points) on 4 vCPUs (AMD EPYC), summing to 3.2 min.", "r²SCAN+U single point, 14 runs (spin-polarised): from 11 s (18 atoms, 36 k-points) to 44 s (36 atoms, 24 k-points) on 16 vCPUs (AMD EPYC), summing to 5.8 min.", "UppASD, classical Heisenberg Monte Carlo temperature scan with the model's ground state (1 spin and 10 couplings per cell, supercells of some thousands of spins): 37 s on 16 vCPUs (AMD EPYC).", "Together these used 1.9 vCPU-hours."]}}